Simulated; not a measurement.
{"formula": "TlBiOSe", "space_group": "P4/nmm", "property": "refractive index and optical absorption", "method": {"name": "r²SCAN+rVV10 by independent particles, moved to HSE06's gap, without excitons, local fields, phonons or spin–orbit coupling", "program": "dft", "known_error": "In our tests on 54 crystals with direct gaps over 1.2 eV, it missed the refractive index measured below the gap by 3% on average, while Abbe numbers were about a quarter too high, and absorption near the edge was often only half the measured."}, "notes": ["Local fields would lower the index and the absorption most for light polarised perpendicular to its layers. In our tests on four layered semiconductors, that index less the one within the layers was 0.2 to 0.6 too high, so a large birefringence may be half the real one, and a small one many times too small or of the wrong sign. If p, d or f levels of Tl and Bi form a band edge, spin–orbit coupling mixes them, which can brighten a weak or forbidden transition, though not one that parity forbids, and can shrink the spread between polarisations.", "The onsets share the error of HSE06's gap. In our tests on 56 compounds of Tl, Pb or Bi, HSE06 without spin–orbit coupling missed the measured gap by 0.5 eV on average, and was usually too wide.", "Coordinates of k are in the reciprocal axes of the conventional cell.", "The remaining notes are on the crystal's structure and ground state.", "Without spin–orbit coupling, the gap in r²SCAN+rVV10 of a compound of Pb, Bi or Po can be far wider than the real one, as it is in PbTe and Bi₂Te₃.", "With spin–orbit coupling a gap in r²SCAN+rVV10 is usually too narrow, so it needn't be nearer the real one than the gap without."], "caution": "Some of these results are doubtful; see the notes after them.", "structure": {"origin_choice": 2, "cell": {"a": 3.863, "c": 12.134}, "sites": [["Tl", "2c", 0.25, 0.25, 0.3914], ["Bi", "2c", 0.25, 0.25, 0.1041], ["O", "2a", 0.75, 0.25, 0], ["Se", "2c", 0.25, 0.25, 0.7455]], "relaxed_in": "r²SCAN+rVV10", "starting_structure": "a calculated one from the Open Quantum Materials Database"}, "values": {"refractive_index_at_long_wavelengths": 3.46, "electronic_permittivity": 11.9, "refractive_index_at_589_nm": 4.75, "refractive_index_at_589_nm_by_polarisation": {"across c": 5.12, "along c": 3.9}, "birefringence_at_long_wavelengths": 0.302, "birefringence_at_589_nm": 1.223, "abbe_number": null, "onset_of_direct_absorption_at_1_per_μm_eV": 1.33, "onset_above_band_gap_eV": 0.51, "onset_of_direct_absorption_at_10_per_μm_eV": 2.1, "direct_absorption_at_589_nm_per_μm": 10, "efficiency_of_an_ideal_solar_cell_0.5_μm_thick_by_direct_absorption_percent": 15.4}, "ground_state": {"method": "r²SCAN+rVV10", "program": "dft", "energy_above_hull_meV_per_atom": 24, "magnetic_order": "none"}, "notes_on_the_results": {"notes": ["Every transition is moved up by 0.17 eV, which makes the least direct gap 1.19 eV, as in HSE06. The band gap in HSE06 is 0.82 eV, and without phonons nothing is absorbed between the two.", "The transition across r²SCAN+rVV10's least direct gap, at a point near k = (0, 0, 0.22), is weak: its Kane energy 2|p|²/m is 0.53 eV, as a mean over polarisations (0.00 across c and 1.6 along c). The first transition at that point whose mean Kane energy is 1 eV or more lies 0.54 eV higher.", "Some polarisation reaches 1 per μm at 1.21 eV, and at 1.77 eV all of them do, a spread of 0.56 eV. By axis, it is first reached at 1.77 eV across c and 1.21 eV along c.", "Up to 8 eV, the mean ε₂, smoothed by 0.1 eV, has peaks of 17 at 2.7 eV and 16 at 4.0 eV.", "Light of 589 nm lies above the direct gap, so the index there is the real part of a complex one, which we haven't tested and which can change fast with the wavelength. The mean index rises by 0.4774 from 656 to 486 nm, for an Abbe number of 7.9, which doesn't count, since the crystal absorbs at or near those wavelengths.", "Sunlight (AM1.5G) offers 53.1 mA/cm² above the band gap of 0.82 eV, of which a film 500 nm thick on a mirror, with no reflection at its front, absorbs 31.8 by direct transitions. With only the radiative loss of a perfect absorber with that gap, a film's efficiency would be 15.4%. With so indirect a gap a real film also absorbs with a phonon's help, as silicon does, and could be far more efficient.", "Spin–orbit coupling, which is left out, narrows the least direct gap by 0.28 eV, and may move the onsets by as much. A solar cell's efficiency could be far from this one.", "The remaining notes are on the crystal's structure and ground state.", "The crystal's relaxation began in space group C2/m with 8 atoms in the primitive cell, and ended within 0.03 Å of the higher symmetry of space group P4/nmm."]}, "run_times": {"this_property": ["HSE06 single point with band energies (8 atoms, 98 k-points, bands at 8 k-points): 32 s on 16 vCPUs (Intel Xeon).", "r²SCAN+rVV10 single point with independent-particle optics (8 atoms, 192 k-points, 85 bands, k·p interpolation between the k-points): 78 s on 4 vCPUs (Intel Xeon).", "r²SCAN+rVV10 single point with independent-particle optics (8 atoms, 192 k-points, 1 k-point for the optics, 13 empty bands): 34 s on 4 vCPUs (Intel Xeon).", "Together these used 16 vCPU-minutes."]}}